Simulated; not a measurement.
{"formula": "Fe2(TeO3)Cl2", "space_group": "P2_1/m", "property": "magnetic ground state among collinear orders", "method": {"name": "r²SCAN+U+rVV10 (U = 2.5 eV on Fe)", "program": "dft", "known_error": "On oxides and halides with a U in our tests, it told rightly whether a magnet has a net moment or is an antiferromagnet in 158 of 184, missed measured ordered moments by 0.3 μB on average, and gave an order to 10 of 11 that really have none. Its competing phases and elements may have used any of our builds. Put on one zero, their energies agreed within 0.13 meV per atom in nine of ten, but about one magnetic run in fifty ended in another state."}, "notes": ["The moments are spins alone, and a site's is that within a sphere whose radius is about 0.4 of its atom's shortest bond.", "A label such as Fe1 counts that element's sites, in the structure's order.", "The values with spin–orbit coupling rest on a further run, with no atom moved and the spins started along c. All the others leave it out.", "In our tests on oxides, the gap in r²SCAN with a U missed measured ones by 0.5 eV on average, and was about as often too wide as too narrow."], "caution": "Some of these results are doubtful; see the notes after them.", "structure": {"cell": {"a": 5.141, "b": 6.732, "c": 8.122, "beta": 105.84}, "sites": [["Fe", "2a", 0, 0, 0], ["Fe", "2e", 0.2677, 0.25, 0.7886], ["O", "2e", 0.2695, 0.25, 0.0784], ["O", "4f", 0.2447, 0.5406, 0.8417], ["Te", "2e", 0.6047, 0.25, 0.2567], ["Cl", "2e", 0.1644, 0.25, 0.4853], ["Cl", "2e", 0.7492, 0.25, 0.7822]], "relaxed_in": "r²SCAN+U+rVV10 (U = 2.5 eV on Fe)", "starting_structure": "a guess, made by putting other elements into another crystal's structure, and relaxing or resizing it with learned potentials"}, "values": {"magnetic_order": "antiferromagnetic", "kind_of_order_is_decided_in_this_method": true, "net_moment_μB_per_formula_unit": 0.0, "site_moments_μB": {"Fe1": [3.41, -3.41], "Fe2": [3.37, -3.37], "Cl1": [0.03, -0.03], "Cl2": [0.06, -0.06]}, "with_spin_orbit": {"sizes_of_spin_moments_μB": {"Fe": 3.39}}, "without_it_on_the_same_k_points": {"sizes_of_spin_moments_μB": {"Fe": 3.39}}, "list_of_orders": [{"order": "spins opposed in none of the Fe1–Fe2 pairs at 2.99 Å, none of the Fe1–Fe1 pairs at 3.37 Å, all of the Fe1–Fe2 pairs at 4.05 Å, all of the Fe2–Fe2 pairs at 5.15 Å and all at 5.83 Å", "energy_meV_per_magnetic_atom": -15.3}, {"order": "spins opposed in none of the Fe1–Fe2 pairs at 2.99 Å, none of the Fe1–Fe1 pairs at 3.37 Å, all of the Fe1–Fe2 pairs at 4.05 Å, all of the Fe2–Fe2 pairs at 5.15 Å and none at 5.83 Å", "energy_meV_per_magnetic_atom": -15.0}, {"order": "spins opposed in half of the Fe1–Fe2 pairs at 2.99 Å, none of the Fe1–Fe1 pairs at 3.37 Å, half of the Fe1–Fe2 pairs at 4.05 Å, all of the Fe2–Fe2 pairs at 5.15 Å and all at 5.83 Å", "energy_meV_per_magnetic_atom": -14.7}, {"order": "the ground state's order (spins opposed in all of the Fe1–Fe2 pairs at 2.99 Å, none of the Fe1–Fe1 pairs at 3.37 Å, none of the Fe1–Fe2 pairs at 4.05 Å, all of the Fe2–Fe2 pairs at 5.15 Å and all at 5.83 Å)", "energy_meV_per_magnetic_atom": -14.6}, {"order": "parallel spins", "energy_meV_per_magnetic_atom": 0}]}, "ground_state": {"method": "r²SCAN+U+rVV10", "program": "dft", "energy_above_hull_meV_per_atom": 5}, "notes_on_the_results": {"notes": ["By their coarse meshes of k-points, the list's energies can be several meV off.", "Spins are opposed in all of the Fe1–Fe2 pairs at 2.99 Å and in none of the Fe1–Fe1 pairs at 3.37 Å. The pairs that Cl bridges at over 140° are Fe–Cl–Fe at 5.14 Å (178°), all opposed.", "This is the lowest state found from 17 collinear starts. The list's distances and energies, per Fe, are from rougher runs with fewer k-points, on the structure relaxed from parallel spins. With the two compared states relaxed and with the full k-points, this state lies 15.2 meV per Fe below parallel spins. The order that is lowest in the list has no final run to set against this one, so the pattern of the opposed spins is in doubt. The list leaves out further states, from −14.3 up.", "The electrons with a U may settle in several states, and this is the lowest that a search found in this cell."]}}